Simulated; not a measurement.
{"formula": "C6H4O2NCl", "space_group": "P-1", "property": "Bader charges", "method": {"name": "r²SCAN+rVV10, with Bader's analysis of the density", "program": "our DFT code", "known_error": "In our tests on over 100 crystals, our DFT code's and VASP's mean charges of an element differed by 0.01 e in the median, and by about 0.3 e at most, in perchlorates, where our DFT code's match a calculation with all the electrons."}, "notes": ["Sites are numbered by element in the order of the structure's list, and are given only where an element's atoms differ by 0.05 e or more.", "A Bader charge is not an oxidation state: in a salt it's usually smaller, and in an alloy it also counts how the atoms share the space.", "Our own script averages the atoms' charges, and gives any maximum of the density on a bond between two like atoms of a non-metal or metalloid to those atoms.", "The remaining notes are on the crystal's structure and ground state.", "In a crystal of molecules, the gap in r²SCAN+rVV10 was typically 35 to 45% narrower than by G₀W₀ in our tests."], "values": {"mean_charges_e": {"C": 0.49, "H": 0.25, "O": -1.23, "N": -1.33, "Cl": -0.17}, "charges_of_unlike_sites_e": {"C1": 0.53, "C2": -0.01, "C3": 0.02, "C4": 1.74, "C5": 0.61, "C6": 0.08, "H1": 0.13, "H2": 0.11, "H3": 0.64, "H4": 0.13}, "mean_basin_volumes_Å3": {"C": 8.6, "H": 5.0, "O": 16.8, "N": 13.8, "Cl": 28.9}}, "structure": {"cell": {"a": 6.974, "b": 7.185, "c": 7.446, "alpha": 63.57, "beta": 69.61, "gamma": 65.04}, "sites": [["C", "2i", 0.2042, 0.2732, 0.3389], ["C", "2i", 0.2064, 0.2335, 0.5379], ["C", "2i", 0.2412, 0.0211, 0.6825], ["C", "2i", 0.2438, 0.9835, 0.897], ["C", "2i", 0.2697, 0.9069, 0.4128], ["C", "2i", 0.2726, 0.8548, 0.616], ["H", "2i", 0.1805, 0.4365, 0.2236], ["H", "2i", 0.1849, 0.366, 0.5831], ["H", "2i", 0.2518, 0.1315, 0.0587], ["H", "2i", 0.2963, 0.7809, 0.356], ["O", "2i", 0.2258, 0.818, 0.042], ["O", "2i", 0.2659, 0.1508, 0.9075], ["N", "2i", 0.2363, 0.1105, 0.2788], ["Cl", "2i", 0.3228, 0.5825, 0.7662]], "relaxed_in": "r²SCAN+rVV10", "starting_structure": "a measured one from the Crystallography Open Database"}, "ground_state": {"method": "r²SCAN+rVV10", "program": "our DFT code", "energy_above_hull_meV_per_atom": 287, "magnetic_order": "none"}, "notes_on_the_results": {"notes": ["The remaining notes are on the crystal's structure and ground state.", "Another structure of this formula, a measured one (COD 2205754) in space group Pna2_1, made of separate C₆H₄O₂NCl molecules whose atoms are bonded differently, lies 8 meV per atom below the crystal."]}, "run_times": {"this_property": ["Our DFT code, r²SCAN+rVV10 single point with Bader charges (28 atoms, 150 k-points): 24 s on 16 vCPUs (Intel Xeon)."]}}